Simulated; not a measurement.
{"formula": "Sc3Rh2Si4", "space_group": "C2/m", "property": "orbital make-up of the electronic states", "method": {"name": "r²SCAN, with Löwdin's projections of the states", "program": "our DFT code", "known_error": "In our tests on 61 crystals, our DFT code and VASP agreed within 0.05 eV on a centre and 1 point on a share nine times in ten, but another choice of orbitals often changes a share by 10 to 60% of itself, and typically moves a centre by 0.1 eV, or by 0.3 for an early metal's d and 0.7 for a metal's p."}, "notes": ["Our DFT code projects the states on free atoms' orbitals, made orthogonal by Löwdin's method, and our own script averages over energy, so counts and shares are approximate.", "A shell's centre is the mean energy of the middle 80% of its filled states, over all its element's atoms, and its marks are the means around their 10% and 90% points. Its count includes its share of the bonds, so a formally empty shell has one too.", "Energies are from the Fermi level, and states are counted down to −12 eV, or −17 for Sc 3d and Si 3p. A shell may have gaps between its marks, so its centre is a mean and needn't be a level. Weight in a distant band can pull a mark far out, and the centre too.", "Densities of states are of both spins, and are converged to about 5%, except beside narrow peaks and in dips. Those at the Fermi level are averaged over about 0.1 eV, so beside a steep edge they take in its tail.", "The rest of the states lies in shells that aren't named, such as most elements' outer s, or in no orbital, as between the atoms. Most metals' empty p shells aren't projected on, so their neighbours' counts and shares take in part of that weight.", "The d shell of Sc is wide enough to take in part of the neighbours' states, so its weight in the filled states and at the Fermi level can be too high."], "caution": "The crystal's structure or ground state is in some doubt; see the notes after the results.", "structure": {"cell": {"a": 10.171, "b": 4.032, "c": 7.678, "beta": 110.21}, "sites": [["Sc", "2a", 0, 0, 0], ["Sc", "4i", 0.3766, 0, 0.3068], ["Rh", "4i", 0.318, 0, 0.6449], ["Si", "4i", 0.0838, 0, 0.4077], ["Si", "4i", 0.2762, 0, 0.9283]], "relaxed_in": "r²SCAN", "starting_structure": "a calculated one from the Alexandria database"}, "values": {"filled_shells": {"Sc 3d": {"electrons_per_atom": 1.9, "centre_eV": -2.29, "lower_mark_eV": -6.7, "upper_mark_eV": -0.3}, "Rh 4d": {"electrons_per_atom": 8.4, "centre_eV": -3.49, "lower_mark_eV": -5.5, "upper_mark_eV": -1.5}, "Si 3p": {"electrons_per_atom": 3.0, "centre_eV": -3.69, "lower_mark_eV": -6.9, "upper_mark_eV": -1.0}}, "states_at_the_fermi_level_per_eV_per_atom": 0.52, "mean_states_per_eV_per_atom_in_ranges_from_the_fermi_level": {"−1.5 to 0 eV": 0.47, "−0.3 to 0 eV": 0.42, "0 to 0.3 eV": 0.59, "0 to 1.5 eV": 0.51}, "shares_at_the_fermi_level_percent": {"Sc 3d": 48, "Rh 4d": 22, "Si 3p": 21, "the rest": 8}, "states_at_the_fermi_level_per_eV_per_atom_of_its_element": {"Sc 3d": 0.75, "Rh 4d": 0.52, "Si 3p": 0.24}}, "ground_state": {"method": "r²SCAN", "program": "our DFT code", "energy_above_hull_meV_per_atom": 37, "magnetic_order": "none"}, "notes_on_the_results": {"notes": ["Within 1.5 eV of the Fermi level the density of states, per eV and atom and averaged over about 0.1 eV, is highest (0.63) at +0.30 eV. Within 1.5 eV of the Fermi level it is lowest (0.38) at −0.30 eV.", "The remaining notes are on the crystal's structure and ground state.", "The crystal lies 37 meV per atom above another structure of this formula, one built by analogy with a form of Sc₃Ni₂Si₄, in space group Pnma."]}, "run_times": {"this_property": ["Our DFT code, r²SCAN single point with density of states (9 atoms, 500 k-points, 2,916-point k-mesh for the density of states): 46 s on 16 vCPUs (Intel Xeon)."]}}